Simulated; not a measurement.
{"material": "rutile TiO₂ with 1 Y for Ti and 1 interstitial H in 16 formula units, in the lowest arrangement found, stress-free", "wanted": "its permittivity, soft modes and gap, as a capacitor's dielectric", "series": ["rutile TiO₂ with 1 M for Ti and 1 interstitial H in 16 formula units, in the lowest arrangement found, stress-free: M changes", "rutile TiO₂ with n times 1 Y for Ti and 1 interstitial H, in the lowest arrangement found, stress-free: the share changes", "rutile TiO₂ with 1 Y for Ti in 16 formula units, made neutral, in the lowest arrangement found, stress-free: what makes it neutral changes"], "method": "Plane-wave PAW DFT in VASP 6.6.1 (a patched build, r10), at 0 K and without spin, in a neutral periodic cell, Ti₁₅YHO₃₂. It has a cutoff of 600 eV, mostly the GW potentials, a correction for Pulay stress, and 8 k-points, moved a quarter of a step off Γ. The learned potential PET-MAD relaxed all 10 distinct arrangements of the added and missing atoms. It then searched for distortions from 214 shaken starts, and PBEsol relaxed its lowest 6 minima and went on from the lowest. The arrangements had two searches, of which the second and longer favoured symmetric ones, and replaced the first only if PBEsol put it 3 meV per formula unit lower. Each functional relaxed the atoms and the lattice itself, and went on downhill wherever a vibration at Γ was unstable, alone or with a strain, whose stiffness was taken from the learned potential. So only distortions with this cell's period were tried. Force constants are by central differences: along all 144 directions in PBEsol, and along the soft and polar ones (22 in r²SCAN+rVV10 and 26 in the LDA) in the others, with PBEsol's between the rest. Optical permittivities and Born charges are by perturbation theory, which VASP doesn't have for meta-GGAs. So each permittivity that is labelled r²SCAN+rVV10 has that functional's structure and forces, but PBEsol's optical part and Born charges on that structure. For fields of 1 MV/cm, the atoms are relaxed at fixed strain under the field's forces on their zero-field Born charges, with the symmetry that the field leaves. Gaps are on a finer mesh through Γ. A hybrid's is for the r²SCAN+rVV10 structure, as PBEsol's gap there plus the hybrid's change from it on a coarse mesh. The dielectric-dependent hybrid is PBE0 with its share of exact exchange set to 1 over PBEsol's mean optical permittivity there.", "definitions": "Permittivities are relative and at fixed strain, for one domain with classical ions at 0 K, and have no part from moving walls, hopping defects or carriers. a, b and c are the conventional axes of the ideal rutile structure, as this cell deforms them. Where it shears them, values along a, b and c are along the three perpendicular directions that lie nearest to them. A mean is a third of the trace. A numerical range is for every force constant being 0.1 eV/Å² stiffer or softer, and a permittivity is given as over a value where a direction that carries a dipole is too flat to resolve. The permittivity between two fields is the change in electric displacement over the change in field, each applied to the relaxed cell. An axis's soft mode is the lowest transverse vibration that gives at least a tenth of the ions' permittivity along it, or else the one that gives most. Where several give about a tenth, a slight change in the forces can change which that is. A negative frequency is an imaginary one. A polar distortion is one that allows a polarisation which the ions on their ideal sites wouldn't, and may be only a dopant's off-centring. Shifts are from the nearest ideal sites, less the anions' mean shift. Their polarisation has no part from the electrons, and includes that of the atoms that move around a dopant or vacancy, which isn't ferroelectricity. Space groups hold within 0.012 Å, and coordinations are Hoppe's effective ones. A cell's framework is the bonds of the cations on Ti's sites, up to 1.3 times each one's mean length. The cell counts as its phase while it keeps most of the ideal framework's bonds, gains few others, and keeps roughly its shape, so it may be tilted, distorted, or rebuilt around a dopant.", "known_errors": ["Against measurements, where the first method is judged by marks that were set beforehand. In these checks alone, a cell with any polar distortion counts as having a 1/ε of 0, since none of the measured crystals is ferroelectric.", "1/ε of rutile, anatase, SnO₂ and GeO₂ at room temperature, in r²SCAN+rVV10, PBEsol and the LDA: 7 values are off by a mean 27%, 31% and 21%, or with signs −23%, −31% and −19% (mark 20%). That misses.", "1/ε of rutile, titanates and BaZrO₃ under 50 K, in r²SCAN+rVV10, PBEsol and the LDA: 6 values are off by a mean 32%, 49% and 31%, or with signs −27%, −49% and −2.7% (mark 20%). That misses.", "1/ε between undoped oxides or their axes, in r²SCAN+rVV10, PBEsol and the LDA: 20 changes are off by 23%, 24% and 26% of their mean size (mark 50%); the sign is right in 20, 20 and 20 of 20 (mark 80%). That passes. Scored again afterwards, with each polar cell's own permittivity: 20 changes are off by 24%, 26% and 26% of their mean size; the sign is right in 20, 19 and 20 of 20.", "1/ε with doping or alloying, in rutile, perovskites and MgO, where Al in rutile has only a sign, in r²SCAN+rVV10, PBEsol and the LDA: 7 changes are off by 132%, 122% and 136% of their mean size (mark 50%); the sign is right in 8, 5 and 7 of 10 (mark 80%). That misses. Scored again afterwards, with each polar cell's own permittivity: 7 changes are off by 62%, 72% and 63% of their mean size; the sign is right in 8, 6 and 7 of 10.", "SrTiO₃'s permittivity between ±1 MV/cm at room temperature, from a fit that is probably extrapolated, and which of two directions in rutile a field lowers more, in r²SCAN+rVV10, PBEsol and the LDA: 1 value is off by 39%, 54% and 17%, or with signs 39%, 54% and 17% (mark 30%); the sign is right in 1, 1 and 1 of 1 (mark 100%). That misses.", "Undoped oxides' soft modes at room temperature, in r²SCAN+rVV10, PBEsol and the LDA: 11 values are off by a mean 17%, 27% and 15%, or with signs −14%, −27% and −9% (mark 15%). That misses.", "Undoped oxides' lattice constants at room temperature, in r²SCAN+rVV10, PBEsol and the LDA: 12 values are off by a mean 0.2%, 0.3% and 1.2%, or with signs −0.2%, −0.3% and −1.2% (mark 0.5%). That passes.", "Undoped oxides' optical permittivity, which for the first method is PBEsol's on its structure, in r²SCAN+rVV10, PBEsol and the LDA: 7 values are off by a mean 15%, 16% and 15%, or with signs 15%, 16% and 15% (mark 10%). That misses.", "Undoped oxides' gaps, mostly optical ones, in HSE06, the dielectric-dependent hybrid, r²SCAN+rVV10, PBEsol and the LDA: 18 values are off by a mean 8%, 6%, 29%, 42% and 40%, or with signs −2.6%, 3.0%, −29%, −42% and −40% (mark 10%); 11 changes are off by 38%, 20%, 38%, 48% and 43% of their mean size (mark 50%); the sign is right in 10, 11, 10, 9 and 10 of 11 (mark 80%). That passes.", "Undoped rutile TiO₂ is much too soft here. Its permittivity in r²SCAN+rVV10 is about 270 along a and 440 along c, against a measured 90 and 167 at room temperature, and 115 and 251 at 4 K (Samara and Peercy). So it probably turns polar too readily with strain or dopants. In PBEsol even the stress-free crystal distorts, by its vibration at (½, ½, ¼), which the real one doesn't.", "A ferroelectric cell's permittivity is that of one frozen domain. So a dopant or strain that makes it more polar can lower it here, and yet raise it at room temperature, by bringing the Curie point nearer. No such permittivity has a check against measurements.", "A finer k-mesh moved a soft mode's force constant by up to 0.1 eV/Å² in rutile, anatase and SrTiO₃, which is about 3% of a permittivity of 100, and 30% of one of 1,000. Equivalent axes can differ by as much. Four cases were repeated whole on finer meshes, which moved their gaps by under 1%.", "In the first 63 repeats in Quantum ESPRESSO, with other potentials, PBEsol's 1/ε differed by a median 3%. Soft crystals differed more: KTaO₃'s permittivity was about 330 here and 2,500 there, and BaO's 109 and 75.", "A doped cell is one arrangement, and not an average over them. So the arrangement, and the cell's shape, can decide the sign of a change, and of a trend with the share.", "The learned potential slightly favours polar forms. Of the first 135 cells that were searched again from another seed, two ended lower, by 1 and 4 meV per formula unit. "], "doubts": ["Some of these results are doubtful; see the notes after them."], "static_permittivity_along_a_b_c": {"r²SCAN+rVV10": [183, 224, 282], "PBEsol": [185, 244, 317], "LDA": [137, 169, 253]}, "mean_static_permittivity": {"r²SCAN+rVV10": 230, "PBEsol": 249, "LDA": 186}, "principal_static_permittivities": {"r²SCAN+rVV10": [171, 231, 287], "PBEsol": [178, 249, 319], "LDA": [135, 170, 254]}, "optical_permittivity_along_a_b_c": {"PBEsol on the r²SCAN+rVV10 structure": [6.85, 6.87, 8.06], "PBEsol": [6.78, 6.81, 7.97], "LDA": [6.95, 6.98, 8.15]}, "along c (the most polarisable axis in PBEsol)": {"static_permittivity's_numerical_range": {"r²SCAN+rVV10": [258, 316], "PBEsol": [285, 362], "LDA": [236, 274]}, "permittivity_between_fields_of_±1_MV_per_cm": {"r²SCAN+rVV10": 271, "PBEsol": 340, "LDA": 230}, "polarisation_gained_in_each_field_uC_per_cm2": {"r²SCAN+rVV10": [17.13, 30.62], "PBEsol": [17.81, 42.23], "LDA": [16.15, 24.44]}, "energy_stored_in_each_field_J_per_cm3": {"r²SCAN+rVV10": [7.63, 11.8], "PBEsol": [7.5, 15.19], "LDA": [7.38, 10.97]}}, "soft_mode_along_a_b_c_per_cm": {"r²SCAN+rVV10": [42, 49, 54], "PBEsol": [42, 48, 63], "LDA": [47, 60, 67]}, "its_share_of_the_ions'_permittivity": {"r²SCAN+rVV10": [0.26, 0.43, 0.11], "PBEsol": [0.26, 0.39, 0.33], "LDA": [0.11, 0.23, 0.12]}, "the_cell's_lowest_and_highest_optical_vibration_per_cm": {"PBEsol": [42, 3241]}, "gap_eV": {"r²SCAN+rVV10": 2.3, "PBEsol": 1.96, "LDA": 1.93, "HSE06": 3.48, "dielectric-dependent hybrid": 3.18}, "dielectric-dependent_hybrid's_share_of_exact_exchange": 0.138, "space_group": {"r²SCAN+rVV10": "P1, whose arrangement is itself polar", "PBEsol": "P1, whose arrangement is itself polar", "LDA": "P1, whose arrangement is itself polar"}, "a_b_c_A": {"r²SCAN+rVV10": [4.587, 4.661, 2.991], "PBEsol": [4.592, 4.669, 2.982], "LDA": [4.534, 4.632, 2.959]}, "angles_deg": {"r²SCAN+rVV10": [90.0, 90.0, 90.9], "PBEsol": [90.0, 90.0, 91.0], "LDA": [90.0, 90.0, 90.8]}, "volume_per_formula_unit_A3": {"r²SCAN+rVV10": 31.98, "PBEsol": 31.96, "LDA": 31.07}, "mean_polar_shift_of_Ti_along_a_b_c_A": {"r²SCAN+rVV10": [-0.02, 0.016, 0.026], "PBEsol": [-0.021, 0.019, 0.042], "LDA": [-0.014, 0.016, 0.018]}, "polarisation_of_the_ions'_shifts_by_formal_charges_uC_per_cm2": {"r²SCAN+rVV10": 7.1, "PBEsol": 9.8, "LDA": 6.2}, "what_explains_them_in_r²SCAN+rVV10": {"by_element": {"Ti": {"mean_bond_A": 1.951, "shortest_bond_A": 1.846, "coordination": 5.8, "largest_shift_A": 0.22, "mean_PBEsol_born_charge_along_a_b_c_e": [5.96, 6.04, 7.29]}, "Y": {"mean_bond_A": 2.193, "shortest_bond_A": 2.178, "coordination": 6.0, "largest_shift_A": 0.08, "mean_PBEsol_born_charge_along_a_b_c_e": [4.42, 4.5, 4.84]}, "O": {"largest_shift_A": 0.32, "mean_PBEsol_born_charge_along_a_b_c_e": [-2.96, -2.99, -3.58]}, "H": {"mean_bond_A": 0.98, "shortest_bond_A": 0.98, "coordination": 1.0, "largest_shift_A": 0.21, "mean_PBEsol_born_charge_along_a_b_c_e": [0.78, 0.54, 0.44]}}, "framework's_bonds": {"ideal": 96, "lost": 0, "new": 0}, "valence_edge": {"over_the_mean_potential_at_the_oxygen_cores_eV": 122.68, "elements'_shares": {"O": 0.97}}, "conduction_edge": {"over_the_mean_potential_at_the_oxygen_cores_eV": 124.98, "elements'_shares": {"Ti": 0.95, "O": 0.05}}}, "changes": {"from": "rutile TiO₂, stress-free", "1000 over the mean static permittivity": {"r²SCAN+rVV10": 1.3, "PBEsol": 1.9, "LDA": 1.3, "methods_agree_on_the_sign": "yes"}, "the permittivity between fields of ±1 MV/cm along the most polarisable axis": {"r²SCAN+rVV10": -33.0, "PBEsol": -75.0, "LDA": -42.0, "methods_agree_on_the_sign": "yes"}, "the gap, in eV": {"r²SCAN+rVV10": 0.09, "PBEsol": 0.09, "LDA": 0.09, "HSE06": 0.08, "dielectric-dependent hybrid": 0.18, "methods_agree_on_the_sign": "yes"}}, "r²SCAN+rVV10_structure": {"cell_A": [[4.549, 4.623, 5.982], [4.55, 4.624, -5.983], [-4.624, 4.699, -5.983]], "fractional_positions": {"Ti": "0.1310 0.3736 0.0141; 0.0083 0.9902 0.0060; 0.3703 0.1175 0.0030; 0.1288 0.8743 0.5003; 0.0069 0.4909 0.5219; 0.3796 0.6248 0.5154; 0.2678 0.2366 0.5235; 0.5016 0.0091 0.4903; 0.8803 0.1222 0.4945; 0.2448 0.7530 0.9862; 0.6355 0.8696 0.0110; 0.4969 0.4931 0.9985; 0.8504 0.6301 0.9721; 0.7582 0.2338 0.0112; 0.7466 0.7558 0.4907", "Y": "0.6304 0.3816 0.4991", "O": "0.0993 0.1018 0.4930; 0.2219 0.2722 0.7003; 0.4760 0.0295 0.6946; 0.0372 0.4940 0.2953; 0.0875 0.6016 0.9859; 0.2851 0.2305 0.3066; 0.1564 0.1463 0.0107; 0.3375 0.3525 0.9890; 0.5963 0.0943 0.0008; 0.0268 0.9773 0.8036; 0.2734 0.7300 0.7959; 0.1502 0.6515 0.5066; 0.3422 0.8562 0.4940; 0.5296 0.4740 0.8061; 0.2120 0.7688 0.1931; 0.3838 0.4104 0.5084; 0.5783 0.6319 0.4905; 0.7911 0.2123 0.8298; 0.4538 0.5360 0.1688; 0.6664 0.1291 0.5038; 0.8726 0.3422 0.4860; 0.7150 0.2760 0.1933; 0.9721 0.0197 0.2030; 0.7172 0.7768 0.6921; 0.9585 0.5209 0.6921; 0.5269 0.9804 0.2993; 0.4007 0.9015 0.0009; 0.7740 0.7187 0.3066; 0.6503 0.6520 0.0002; 0.8417 0.8476 0.9958; 0.9055 0.3973 0.0101; 0.9046 0.8978 0.5025", "H": "0.1049 0.5763 0.2755"}}, "notes_on_the_results": {"doubts": ["In r²SCAN+rVV10 and PBEsol a field of 1 MV/cm seems to switch the cell to another polarisation or form, which may even lie slightly lower, so the permittivity between the fields includes that jump, and may not be reversible.", "In r²SCAN+rVV10, PBEsol and the LDA the cell is polar, so its permittivity may be a frozen ferroelectric's, and far from that at room temperature."]}, "run_times": ["a search with the learned potential PET-MAD, 2 runs (49 atoms): 211 to 279 s each on 16 vCPUs (AMD EPYC, Intel Xeon).", "a search with the learned potential PET-MAD, 2 runs (49 atoms): 368 to 498 s each on 32 vCPUs (AMD EPYC).", "PBEsol relaxation in VASP, 14 runs (49 atoms): 177 to 1,508 s each on 32 vCPUs (AMD EPYC, Intel Xeon).", "PBEsol forces on displaced atoms in VASP, 32 runs (49 atoms): 1,089 to 2,686 s each on 32 vCPUs (AMD EPYC, Intel Xeon).", "r²SCAN+rVV10 relaxation in VASP, 4 runs (49 atoms): 1,045 to 3,180 s each on 32 vCPUs (AMD EPYC, Intel Xeon).", "PBEsol permittivity and Born charges by perturbation theory in VASP, 3 runs (49 atoms): 1,584 to 4,575 s each on 32 vCPUs (Intel Xeon).", "r²SCAN+rVV10 forces on displaced atoms in VASP, 17 runs (49 atoms): 924 to 2,357 s each on 32 vCPUs (AMD EPYC, Intel Xeon).", "r²SCAN+rVV10 relaxation under constant forces in VASP, 7 runs (49 atoms): 2,012 to 2,755 s each on 32 vCPUs (AMD EPYC, Intel Xeon).", "r²SCAN+rVV10 levels on a fine mesh in VASP (49 atoms): 1,414 s on 32 vCPUs (Intel Xeon).", "PBEsol relaxation under constant forces in VASP, 4 runs (49 atoms): 498 to 1,303 s each on 32 vCPUs (AMD EPYC).", "PBEsol levels on a fine mesh in VASP, 3 runs (49 atoms): 677 to 1,078 s each on 32 vCPUs (AMD EPYC, Intel Xeon).", "LDA relaxation in VASP, 2 runs (49 atoms): 392 to 1,198 s each on 32 vCPUs (AMD EPYC, Intel Xeon).", "LDA forces on displaced atoms in VASP, 12 runs (49 atoms): 158 to 1,547 s each on 32 vCPUs (AMD EPYC, Intel Xeon).", "LDA permittivity and Born charges by perturbation theory in VASP (49 atoms): 3,167 s on 32 vCPUs (AMD EPYC).", "LDA relaxation under constant forces in VASP, 3 runs (49 atoms): 983 to 1,256 s each on 32 vCPUs (AMD EPYC, Intel Xeon).", "LDA levels on a fine mesh in VASP (49 atoms): 595 s on 32 vCPUs (Intel Xeon).", "HSE06 single point in VASP, 2 runs (49 atoms): 1,575 to 1,635 s each on 32 vCPUs (AMD EPYC).", "dielectric-dependent hybrid single point in VASP (49 atoms): 2,196 s on 32 vCPUs (AMD EPYC)."]}